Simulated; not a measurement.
{"formula": "C6H13InO3", "space_group": "P1", "property": "relaxed structure and formation energy", "method": {"name": "r²SCAN+rVV10", "program": "dft", "known_error": "On molecular and organic crystals with hydrogen in our tests, none with a Hubbard U, it put 14 formation energies 0.1 eV per atom below their measured enthalpies, and made volumes 5% too small, on average. Its competing phases and elements may have used any of our builds. Put on one zero, their energies agreed within 0.13 meV per atom in nine of ten, but about one magnetic run in fifty ended in another state."}, "notes": ["The hull is built from a list of measured and predicted phases of these elements, in the same method. Most of those were relaxed by a learned potential and then loosely by DFT, which in a few left the potential's cell as it was.", "The formation energy leaves out zero-point energy, which matters with so much hydrogen.", "The cohesive energy is relative to free atoms, and not to free molecules.", "An organic compound can lie far above the hull and still keep, since its bonds change only over high barriers.", "The groups are judged by their atoms' distances, and leave out bonds to metals.", "A label such as In1 counts that element's sites, in the structure's order.", "The formation energy is relative to fcc In, H₂ molecules, graphite and O₂ molecules.", "Our list of phases has no other structure of this formula, so none was compared.", "In a crystal of molecules, the gap in r²SCAN+rVV10 was typically 35 to 45% narrower than by G₀W₀ in our tests."], "values": {"formation_energy_eV_per_atom": -0.371, "energy_above_hull_meV_per_atom": 198, "cohesive_energy_eV_per_atom": 4.19, "band_gap_eV": 4.21, "gap_is_direct": false, "least_direct_gap_eV": 4.28, "density_g_per_cm3": 1.88, "volume_Å3_per_atom": 9.52, "magnetic_order": "none", "covalent_groups_of_non_metals_per_formula_unit": {"C4H7O3": 1, "CH3": 2}, "dimensions_of_bonding": 0, "is_polar": true, "nearest_neighbours_Å": {"H–C": 1.09, "C–O": 1.22, "In–C": 2.15}, "neighbours": {"In1 and In2": "2 C at 2.15 to 2.16 Å and 3 O at 2.17 to 2.50 Å", "H1, H2, H3, H4, H5, H6, H7, H8, H9, H10, H11, H12, H13, H14, H15, H16, H17, H18, H19, H20, H21, H22, H23, H24, H25 and H26": "1 C at 1.09 to 1.11 Å", "C1 and C4": "3 H at 1.09 Å and 1 C at 1.52 to 1.53 Å", "C2 and C6": "1 H at 1.11 Å, 1 O at 1.38 to 1.39 Å and 2 C at 1.52 to 1.53 Å", "C3, C5, C8 and C11": "3 H at 1.09 Å and 1 In at 2.15 to 2.16 Å", "C7 and C12": "2 O at 1.22 to 1.32 Å (123° apart) and 1 C at 1.52 Å", "C9 and C10": "3 H at 1.09 Å and 1 O at 1.45 Å", "O1 and O2": "1 C at 1.38 to 1.39 Å and 2 In at 2.17 to 2.24 Å", "O3 and O6": "1 C at 1.22 Å and 1 In at 2.44 to 2.50 Å (C–O–In 110 to 113°)", "O4 and O5": "2 C at 1.32 to 1.45 Å (115° apart)"}, "shortest_distances_of_other_pairs_Å": {"In–In": 3.54}, "lowest_mixture_of_other_formulas": [{"formula": "CH4", "space_group": "I-43m", "share_of_atoms": 0.543, "formation_energy_eV_per_atom": -0.258, "structure_is_from": "the Materials Project"}, {"formula": "In(OH)3", "space_group": "R-3", "share_of_atoms": 0.304, "formation_energy_eV_per_atom": -1.411, "structure_is_from": "the Materials Project"}, {"formula": "C", "share_of_atoms": 0.152}], "energy_above_that_mixture_meV_per_atom": 198}, "measured": ["Measured at 100 K: a = 6.993 Å, b = 8.302 Å, c = 8.413 Å, α = 76.09°, β = 83.92° and γ = 87.63° (Horeglad et al., Polym. Chem., 2016; COD 1542283). The relaxed volume is 7.1% smaller. In the measured cell, the relaxed fractional coordinates put every atom but H within 0.29 Å of its measured place, and every H within 0.58 Å. A measured place of H is often rough, above all where it was found with X-rays, which hardly see H and put it too near the atom that it is bonded to.", "Measured: volume 10.25 Å³/atom (100 K, diffraction)."], "structure": {"cell": {"a": 6.816, "b": 8.038, "c": 8.279, "alpha": 76.13, "beta": 84.44, "gamma": 86.77}, "sites": [["In", "1a", -0.0057, 0.005, 0.0008], ["In", "1a", 0.2885, 0.7656, 0.7551], ["H", "1a", 0.0224, 0.1822, 0.3476], ["H", "1a", 0.0279, 0.6312, 0.5945], ["H", "1a", 0.0107, 0.6576, 0.3079], ["H", "1a", -0.0184, 0.5576, 0.8133], ["H", "1a", 0.0363, 0.4974, 0.1933], ["H", "1a", 0.163, -0.006, 0.4256], ["H", "1a", 0.1392, 0.3131, 0.0259], ["H", "1a", 0.1682, 0.2022, 0.6014], ["H", "1a", 0.1725, 0.4783, 0.3697], ["H", "1a", 0.1723, 0.4576, 0.7051], ["H", "1a", 0.2811, 0.1376, 0.1358], ["H", "1a", 0.3134, 0.2006, 0.9153], ["H", "1a", 0.3608, 0.7335, 0.2242], ["H", "1a", 0.5542, 0.9326, 0.5041], ["H", "1a", 0.5122, 0.0463, 0.664], ["H", "1a", 0.5091, 0.3884, 0.6203], ["H", "1a", 0.6204, 0.5523, 0.4568], ["H", "1a", 0.5938, 0.2477, 0.0756], ["H", "1a", 0.604, 0.9366, 0.0476], ["H", "1a", 0.673, 0.8625, 0.692], ["H", "1a", 0.6857, 0.5199, 0.6683], ["H", "1a", 0.6921, 0.2234, 0.2745], ["H", "1a", 0.7014, 0.87, 0.2458], ["H", "1a", 0.7483, 0.7429, 0.0971], ["H", "1a", 0.7839, 0.3815, 0.0949], ["H", "1a", 0.9018, 0.9915, 0.4571], ["C", "1a", 0.0298, 0.0692, 0.4505], ["C", "1a", 0.0404, 0.1183, 0.616], ["C", "1a", 0.0973, 0.5798, 0.7102], ["C", "1a", 0.1154, 0.568, 0.2625], ["C", "1a", 0.2047, 0.1869, 0.0234], ["C", "1a", 0.2806, 0.6679, 0.1487], ["C", "1a", 0.4339, 0.5464, 0.0886], ["C", "1a", 0.5371, 0.9189, 0.6391], ["C", "1a", 0.6425, 0.4596, 0.5733], ["C", "1a", 0.6551, 0.3122, 0.1596], ["C", "1a", 0.7299, 0.874, 0.1129], ["C", "1a", 0.8654, 0.2302, 0.6608], ["O", "1a", 0.0565, 0.9754, 0.7471], ["O", "1a", 0.2122, 0.7838, 0.0119], ["O", "1a", 0.4847, 0.5547, 0.9414], ["O", "1a", 0.5092, 0.4311, 0.2112], ["O", "1a", 0.7991, 0.3435, 0.5321], ["O", "1a", 0.7972, 0.219, 0.8047]], "relaxed_in": "r²SCAN+rVV10", "before_relaxation": {"source": "a measured one from the Crystallography Open Database", "space_group": "P1", "cell": {"a": 6.993, "b": 8.302, "c": 8.413, "alpha": 76.09, "beta": 83.92, "gamma": 87.63}, "sites": [["In", "1a", 0, 0, 0], ["In", "1a", 0.2735, 0.7744, 0.7499], ["H", "1a", 0.0058, 0.1679, 0.3708], ["H", "1a", 0.0112, 0.6422, 0.6213], ["H", "1a", 0.0198, 0.6385, 0.2924], ["H", "1a", 0.0264, 0.5326, 0.8043], ["H", "1a", 0.0541, 0.5034, 0.1847], ["H", "1a", 0.1333, 0.0042, 0.4305], ["H", "1a", 0.1394, 0.2842, 0.0244], ["H", "1a", 0.156, 0.1811, 0.6051], ["H", "1a", 0.1727, 0.4903, 0.34], ["H", "1a", 0.1827, 0.509, 0.6581], ["H", "1a", 0.2543, 0.1371, 0.1374], ["H", "1a", 0.3097, 0.1868, 0.9425], ["H", "1a", 0.3305, 0.7395, 0.2051], ["H", "1a", 0.5057, 0.9695, 0.52], ["H", "1a", 0.5382, 0.007, 0.6931], ["H", "1a", 0.5403, 0.3643, 0.6635], ["H", "1a", 0.5825, 0.4934, 0.4893], ["H", "1a", 0.6076, 0.2922, 0.0654], ["H", "1a", 0.6323, 0.9284, 0.049], ["H", "1a", 0.6378, 0.8471, 0.6421], ["H", "1a", 0.689, 0.511, 0.6434], ["H", "1a", 0.6957, 0.266, 0.238], ["H", "1a", 0.7078, 0.9141, 0.225], ["H", "1a", 0.7493, 0.7662, 0.1336], ["H", "1a", 0.771, 0.4129, 0.086], ["H", "1a", 0.9044, 0.999, 0.47], ["C", "1a", 0.0183, 0.0673, 0.4584], ["C", "1a", 0.0361, 0.1152, 0.6202], ["C", "1a", 0.1001, 0.5895, 0.7019], ["C", "1a", 0.1159, 0.5669, 0.2487], ["C", "1a", 0.2036, 0.1761, 0.0302], ["C", "1a", 0.2722, 0.6728, 0.1389], ["C", "1a", 0.4313, 0.5646, 0.0743], ["C", "1a", 0.523, 0.9193, 0.6357], ["C", "1a", 0.6391, 0.4322, 0.5886], ["C", "1a", 0.6584, 0.3487, 0.1414], ["C", "1a", 0.7367, 0.8868, 0.1179], ["C", "1a", 0.8716, 0.222, 0.6701], ["O", "1a", 0.0564, 0.9768, 0.7495], ["O", "1a", 0.1992, 0.7823, 0.0035], ["O", "1a", 0.4699, 0.5703, 0.929], ["O", "1a", 0.5105, 0.46, 0.1934], ["O", "1a", 0.7946, 0.326, 0.5437], ["O", "1a", 0.807, 0.2136, 0.8122]]}}, "notes_on_the_results": {"notes": ["DFT reaches this structure both by itself and after a learned potential has taken the relaxation's first steps. No distortion of lower symmetry was looked for, except any that an order of spins or orbitals brings, so the crystal may be unstable against one.", "Its volume ends 7% smaller than in the measured structure from which it began. The calculation leaves out thermal and zero-point expansion.", "Through its 3 O, each In shares an edge with 1 In. That count leaves out C.", "The strongest bonds, judged by their lengths, form separate In₂H₂₆C₁₂O₆ groups, and the shortest contact between those is H–H at 2.30 Å. Between atoms other than H it is C–O at 3.23 Å.", "No moments survive from a start with parallel spins.", "The band gap is indirect, from the zone-boundary point k = (0, 0.5, 0.5) to Γ. The least direct gap lies at Γ. Here k is in the reciprocal axes of the conventional cell."]}, "run_times": {"relaxation_and_ground_state": ["The learned potential PET-MAD, first guess at the structure, which DFT may not use (46 atoms): 99 s on 4 vCPUs (AMD EPYC).", "r²SCAN+rVV10 single point, 2 runs (46 atoms, 24 k-points, spin-polarised): 15 to 17 s each on 16 vCPUs (AMD EPYC).", "r²SCAN+rVV10 relaxation, 4 runs (46 atoms): from 24 s (96 k-points, 2 steps) to 78 s (24 k-points, 12 steps) on 16 vCPUs, summing to 2.9 min.", "r²SCAN+rVV10 single point with band energies, 2 runs (46 atoms, 24 k-points): 17 s (bands at 29 k-points) and 25 s (bands at 106 k-points) on 16 vCPUs.", "Together these used 73 vCPU-minutes."]}}